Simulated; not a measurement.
{"formula": "KScP2S6", "space_group": "Fdd2", "property": "band gap under pressure", "method": {"name": "r²SCAN+rVV10, from cells of slightly less and more volume with the shape and atoms relaxed, at 0 K", "program": "dft", "known_error": "In our tests of r²SCAN on nine mostly stiff crystals without moments, the gap's dE/d ln V was on average 1.0 eV from the measured one and its dE/dP 7 meV per GPa, though a soft crystal's error per GPa can be many times that."}, "notes": ["The remaining notes are on the crystal's structure and ground state.", "The gap in r²SCAN+rVV10 is typically 20 to 30% too narrow, by our tests."], "caution": "Some of these results are doubtful; see the notes after them.", "structure": {"cell": {"a": 8.924, "b": 11.044, "c": 22.148}, "sites": [["K", "8a", 0, 0, 0], ["Sc", "8a", 0, 0, 0.3417], ["P", "16b", 0.1023, 0.439, 0.6791], ["S", "16b", 0.0097, 0.2337, 0.3601], ["S", "16b", 0.0303, 0.2668, 0.6665], ["S", "16b", 0.0482, 0.2183, 0.5104]], "relaxed_in": "r²SCAN+rVV10", "starting_structure": "a guess, made by putting other elements into another crystal's structure, and relaxing or resizing it with learned potentials"}, "values": {"gap_slope_with_pressure_meV_per_GPa": 27.9, "gap_slope_with_log_volume_eV": -0.36, "least_direct_gap_slope_with_log_volume_eV": -0.4, "hydrostatic_bulk_modulus_GPa": 12.9}, "ground_state": {"method": "r²SCAN+rVV10", "program": "dft", "energy_above_hull_meV_per_atom": 0, "band_gap_eV": 2.98, "magnetic_order": "none"}, "notes_on_the_results": {"notes": ["With 2% less and more volume (steps of 0.02 in ln V), and the shape and atoms relaxed, the pressure changes by +0.26 and −0.26 GPa, which is a bulk modulus of 12.9 GPa. Each 1% of volume changes a by 0.97%, b by 0.13% and c by −0.10%.", "The r²SCAN+rVV10 gap changes by +4 meV when squeezed and by −10 meV when stretched, so dE/d ln V is −0.36 eV and dE/dP is 27.9 meV per GPa. The two sides differ, so that slope is rough.", "The least direct gap changes by +5 meV when squeezed and by −11 meV when stretched, so its dE/d ln V is −0.40 eV and its dE/dP is 31.2 meV per GPa. The two sides differ, so that slope is rough.", "In this method a strain lowers the structure's energy, so it is mechanically unstable, and these results are for it with its symmetry kept.", "A slope of under 1 eV in the volume is within the method's error, so even its sign is unsure."]}, "run_times": {"this_property": ["r²SCAN+rVV10 relaxation in a fixed cell, 8 runs (20 atoms, 96 k-points): from 13 s (3 steps) to 40 s (5 steps) on 16 vCPUs, summing to 2.6 min.", "r²SCAN+rVV10 single point with band energies, 3 runs (20 atoms, 25 k-points, bands at 23 k-points): 6 to 36 s each on 16 vCPUs, summing to 48 s.", "Together these used 54 vCPU-minutes."]}}